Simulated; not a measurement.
{"formula": "TaGa3", "space_group": "I4/mmm", "property": "Seebeck coefficient against doping and temperature", "of": {"carriers": "holes"}, "method": {"name": "Boltzmann equation at a constant relaxation time, on r²SCAN's bands with spin–orbit coupling", "program": "The DFT code and BoltzTraP2 26.3.1", "known_error": "In our tests on six undoped semimetals at 300 K, it had the wrong sign in four, and missed the measured coefficients by 9 to 177 μV/K. In later tests with the DFT code on ScAs and WSi₂, whose bands overlap by over 1 eV, it had the right signs, and missed their small coefficients by up to 7 μV/K. Our only test on a doped crystal whose bands overlap by over 0.1 eV in r²SCAN was Cu₃SbSe₄, which is really a semiconductor, and there it missed measured coefficients by up to 340 μV/K."}, "notes": ["Each mass is that of one parabolic band with as many holes and the same conductivity or Seebeck coefficient. Those are of the holes alone, and count the undoped crystal's own among them.", "The values without an axis are for grains of all orientations side by side.", "While one sign of carrier conducts, the coefficient depends on how the relaxation time changes with energy, and not on its length. The second set of values has scattering in proportion to the density of states, which in doped crystals missed measurements by more, nearly always falling short, and sometimes had the wrong sign. Among undoped semimetals it had the measured sign in CoSi, NbP, NbAs, TaAs and ScAs, but on r²SCAN's bands not in Fe₂VAl.", "Doping only moves the Fermi level in the static crystal's bands, which is crude at 10²¹ per cm³. Phonon drag and polarons are left out, and whether the crystal can be so doped or so heated isn't calculated."], "caution": "Some of these results are doubtful; see the notes after them.", "structure": {"cell": {"a": 3.789, "c": 8.668}, "sites": [["Ta", "2a", 0, 0, 0], ["Ga", "2b", 0, 0, 0.5], ["Ga", "4d", 0, 0.5, 0.25]], "relaxed_in": "r²SCAN", "starting_structure": "a calculated one from the Materials Project"}, "values": {"net_doping_per_cm3": [1e+18, 1e+19, 1e+20, 1e+21], "seebeck_coefficient_microvolt_per_K": {"300 K": [-16, -16, -12, 15], "600 K": [-24, -24, -20, 20], "900 K": [-30, -30, -26, 15]}, "seebeck_coefficient_with_scattering_by_density_of_states_microvolt_per_K": {"300 K": [0, 0, 2, 12], "600 K": [-2, -2, 0, 19], "900 K": [-1, -1, 1, 21]}, "seebeck_coefficient_by_axis_microvolt_per_K": {"a": {"300 K": [-4, -4, 0, 13], "600 K": [-13, -12, -9, 19], "900 K": [-23, -23, -19, 14]}, "c": {"300 K": [-47, -47, -46, 23], "600 K": [-55, -55, -52, 22], "900 K": [-49, -49, -44, 18]}}, "conductivity_over_relaxation_time_1e18_per_ohm_m_s": {"300 K": [81, 81, 80, 84], "600 K": [92, 91, 90, 92], "900 K": [100, 100, 100, 100]}, "conductivity_over_relaxation_time_by_axis_1e18_per_ohm_m_s": {"a": {"300 K": [89, 89, 89, 100], "600 K": [100, 100, 100, 110], "900 K": [110, 110, 110, 120]}, "c": {"300 K": [66, 65, 61, 46], "600 K": [73, 73, 70, 61], "900 K": [85, 85, 83, 78]}}, "undoped_seebeck_coefficient_microvolt_per_K": {"300 K": -16, "600 K": -24, "900 K": -30}, "undoped_seebeck_coefficient_with_scattering_by_density_of_states_microvolt_per_K": {"300 K": 0, "600 K": -2, "900 K": -1}, "undoped_seebeck_coefficient_by_axis_microvolt_per_K": {"a": {"300 K": -5, "600 K": -13, "900 K": -23}, "c": {"300 K": -47, "600 K": -55, "900 K": -49}}, "undoped_conductivity_over_relaxation_time_1e18_per_ohm_m_s": {"300 K": 81, "600 K": 92, "900 K": 100}, "undoped_conductivity_over_relaxation_time_by_axis_1e18_per_ohm_m_s": {"a": {"300 K": 89, "600 K": 100, "900 K": 110}, "c": {"300 K": 66, "600 K": 73, "900 K": 85}}, "undoped_carriers_of_each_sign_per_cm3": {"300 K": 4.2e+20, "600 K": 5.4e+20, "900 K": 6.9e+20}, "fermi_level_below_the_valence_band_top_eV": {"300 K": [0.45, 0.45, 0.46, 0.56], "600 K": [0.45, 0.46, 0.46, 0.56], "900 K": [0.46, 0.46, 0.47, 0.56]}, "conductivity_mass_in_electron_masses": {"300 K": [0.28, 0.28, 0.28, 0.38], "600 K": [0.31, 0.32, 0.32, 0.4], "900 K": [0.36, 0.36, 0.37, 0.44]}, "seebeck_mass_in_electron_masses": {"300 K": [0.81, 0.81, 0.86, 1.1], "600 K": [0.86, 0.86, 0.89, 1.1], "900 K": [0.92, 0.92, 0.94, 1.1]}, "highest_power_factor_over_relaxation_time_1e10_W_per_m_K2_s": {"300 K": 1.9, "600 K": 3.6, "900 K": 2.2}, "doping_at_that_power_factor_per_cm3": {"300 K": 1e+21, "600 K": 1e+21, "900 K": 1e+21}, "seebeck_coefficient_at_that_power_factor_microvolt_per_K": {"300 K": 15, "600 K": 20, "900 K": 15}, "overlap_of_these_bands_eV": 0.57}, "ground_state": {"method": "r²SCAN", "program": "dft", "energy_above_hull_meV_per_atom": 5, "magnetic_order": "none"}, "notes_on_the_results": {"notes": ["The undoped crystal's own electrons and holes change the coefficient by 10 μV/K or more up to 10²¹ per cm³ at 300 K, up to 10²¹ at 600 K and up to 10²¹ at 900 K, and the second set's often at heavier doping and lower temperature too. Those values, of which some even have their sign reversed, hang on the overlap, and on giving electrons and holes the same relaxation time. HSE06 gives these bands no gap.", "The bands have an overlap of 0.57 eV, against an overlap of 0.73 eV without spin–orbit coupling. A narrow gap or an overlap can change much with the method, and these results with it.", "Within 0.3 eV of their top, the valence bands have maxima at a point near k = (0, 0, 0.48) (2 valleys). Here k is in the reciprocal axes of the conventional cell. Valleys with a barrier of under 15 meV between them count as one.", "BoltzTraP2 interpolated the bands from 827 k-points that symmetry leaves distinct, and misses further points in and around the overlap by about 4 meV.", "If the real crystal has a gap, even HSE06 may leave it too narrow or closed, since the structure was relaxed without one, which can move the bonds that set it.", "The undoped values hang on the overlap, and the coefficient above all on the assumption that electrons and holes have the same relaxation time.", "The highest power factor is sought among the dopings of 10¹⁷ to 10²¹ per cm³ that give the coefficient the carriers' own sign, and leave the Fermi level within 0.5 eV of the overlap. At 300, 600 and 900 K it is still rising at one of those limits. At 300, 600 and 900 K its coefficient is under 100 μV/K in size, so the carriers' own conduction of heat would leave a poor thermoelectric."]}, "run_times": {"this_property": ["r²SCAN+SOC single point with band energies, 4 runs (4 atoms, 864 k-points): from 9 s (bands at 66 k-points) to 15 s (bands at 258 k-points) on 16 vCPUs (AMD EPYC), summing to 49 s.", "BoltzTraP2, band interpolation and Boltzmann transport (4 atoms, 6 bands, 827 irreducible k-points): 37 s on 4 vCPUs (Intel Xeon).", "BoltzTraP2, band interpolation and search for valleys (4 atoms, 6 bands, 827 irreducible k-points): 34 s on 4 vCPUs (Intel Xeon).", "Together these used 18 vCPU-minutes."]}}